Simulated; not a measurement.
{"material": "amorphous Ti₅₅Ge₃₇Al₈ oxide", "family": "optical oxide films and glasses", "design": {"base": "Ti", "second": "Ge", "second_percent": 37, "third": "Al", "third_percent": 8, "fourth": null, "fourth_percent": 0}, "nominal_atomic_percent": {"Al": 2.7, "Ge": 12.5, "O": 66.22, "Ti": 18.58}, "method": "One cell of this glass, which learned potentials quenched from the melt and DFT then relaxed. One cell's values scatter about the glass's. Springs kept the hot anions from pairing. So fast a quench leaves more disorder than a real glass has, and the composition may really crystallise or unmix. VASP then calculated the cells in r²SCAN+rVV10 at one k-point, without spin. A cell counts as relaxed if no force is over 0.15 eV/Å. A learned potential proposes how the ions follow a strain or a field, and directions in which it slides are pinned. That can leave one cell's modulus a fifth too high. The moduli are Voigt's averages, an upper bound. Neighbours are counted within 1.32 times the cation's usual distance to its three nearest anions, and their means are over the cations. The mean bond length averages each kind of bond's median. The formation energy is from the elements' crystals and molecules, whose runs had their own cutoff and k-meshes, with no correction. The electrons' responses are plain r²SCAN's. The spectrum is of independent electrons on a finer mesh, with the empty bands raised by HSE06's shift. Tauc's line is fitted where α is 30,000 to 200,000 per cm, and no gap is given where it ends well below the cells' lowest transitions. The index is at 633 nm, from ε∞ in a finite field, with that spectrum's dispersion.", "check_against_measurements": {"summary": "Against measurements on dense films and bulk glasses of oxides and oxynitrides, this method's mean error, and its root-mean-square error in a change, were: density 1% low and 5% (45 cases); Young's modulus 18% low and 21% (29 cases); index 1% high and 3% (34 cases); dielectric constant κ 3% low and 37% (76 cases); Tauc gap 13% low and 23% (31 cases, and 1 with no value). Over amorphous materials of all sorts, they were 1% high and 2% for 50 bond lengths, and 1% high and 13% for 53 coordination numbers. No formation energy or thermal conductivity was compared.", "properties": {"density": {"bar": "met", "least_change_taken_as_resolved": "12%"}, "Young's modulus": {"bar": "missed, with an error in a change of 21% (23% among films), against a bar of 11% and 64% for predicting no change", "least_change_taken_as_resolved": "26%"}, "refractive index": {"bar": "missed, with an error in a change of 4.1% among films, against a bar of 3.5% and 19% for predicting no change", "least_change_taken_as_resolved": "7%"}, "dielectric constant κ": {"bar": "missed, with an error in a change of 37% (45% among films), against a bar of 15% and 90% for predicting no change", "least_change_taken_as_resolved": "57%"}, "Tauc gap": {"bar": "missed, with an error in a change of 23%, against a bar of 9% and 39% for predicting no change", "least_change_taken_as_resolved": "26%"}, "mean bond length": {"bar": "missed, with an error in a change of 2.7% among films, against a bar of 2% and 22% for predicting no change", "least_change_taken_as_resolved": "4%"}, "mean coordination number": {"bar": "missed, with an error in a change of 13% (15% among films), against a bar of 10% and 69% for predicting no change", "least_change_taken_as_resolved": "17%"}}}, "atoms_in_the_cell": {"Al": 2, "Ge": 13, "O": 67, "Ti": 19}, "density_g_per_cm3": 3.982, "youngs_modulus_gpa": 105.679, "mean_coordination": 5.029, "mean_bond_length_angstrom": 1.862, "formation_energy_ev_per_atom": -2.667, "static_dielectric_constant": 15.451, "refractive_index": 2.087, "tauc_gap_ev": 4.161, "bulk_modulus_gpa": 82.144, "shear_modulus_gpa": 41.101, "electronic_dielectric_constant": 4.158, "hse06_gap_between_levels_at_gamma_ev": 4.136, "failures": [], "structure_from_the_learned_potential": {"cubic_cell_side_angstrom": 10.744, "positions_angstrom": {"Al": [[0.015, 10.072, 0.191], [10.493, 0.009, 3.3]], "Ge": [[0.044, 2.739, 9.831], [2.146, 3.409, 7.451], [9.018, 2.705, 2.346], [1.541, 9.24, 8.761], [6.665, 7.42, 5.87], [9.665, 5.964, 10.261], [2.664, 8.208, 6.107], [5.272, 8.032, 3.034], [2.089, 1.404, 5.175], [5.303, 5.335, 4.422], [3.443, 6.011, 8.228], [8.535, 3.529, 8.291], [5.76, 8.079, 8.883]], "O": [[4.255, 9.404, 3.295], [8.473, 7.462, 2.589], [0.826, 0.282, 4.773], [9.189, 0.455, 5.888], [0.952, 4.506, 6.874], [8.199, 6.369, 0.347], [9.721, 7.095, 8.903], [8.782, 10.652, 2.925], [2.778, 1.736, 0.133], [6.747, 9.767, 1.486], [10.533, 1.908, 2.751], [4.627, 3.464, 10.244], [6.619, 8.338, 7.343], [6.439, 4.257, 1.11], [8.979, 4.366, 1.892], [4.32, 6.643, 3.684], [5.055, 6.501, 8.765], [8.624, 5.082, 7.487], [2.155, 8.242, 4.476], [3.638, 4.298, 7.636], [7.581, 2.577, 6.962], [2.732, 1.801, 2.725], [9.308, 8.682, 7.114], [2.398, 7.634, 8.854], [1.289, 8.863, 10.576], [2.267, 1.758, 6.882], [9.865, 2.353, 8.355], [9.222, 9.195, 0.2], [10.113, 9.072, 4.442], [2.746, 5.495, 9.845], [4.423, 3.861, 4.299], [4.1, 9.162, 6.317], [2.56, 10.635, 8.941], [7.232, 2.846, 9.327], [7.927, 2.322, 3.723], [2.878, 7.255, 1.489], [5.95, 0.414, 3.784], [8.31, 7.004, 5.5], [9.938, 3.186, 5.44], [9.896, 5.343, 4.004], [0.412, 6.191, 0.349], [10.587, 9.906, 8.941], [9.574, 4.242, 9.83], [2.995, 6.58, 6.593], [6.207, 8.526, 4.569], [3.165, 4.271, 1.636], [3.642, 0.697, 4.734], [0.437, 7.328, 2.787], [7.246, 8.273, 9.816], [1.34, 9.143, 6.917], [0.063, 6.565, 5.891], [7.898, 10.682, 8.632], [3.704, 10.39, 1.112], [5.876, 0.483, 6.67], [0.836, 3.279, 0.69], [7.982, 1.87, 1.15], [5.439, 1.103, 9.537], [5.461, 1.57, 1.604], [1.888, 5.257, 3.854], [1.633, 3.184, 9.123], [6.83, 5.313, 3.63], [4.704, 9.247, 9.537], [0.043, 1.114, 10.628], [0.703, 10.492, 1.83], [5.699, 5.968, 6.008], [6.112, 7.282, 1.701], [1.677, 3.036, 4.645]], "Ti": [[8.832, 9.15, 8.923], [4.239, 0.517, 2.597], [1.944, 7.066, 10.723], [9.455, 6.665, 6.997], [6.687, 1.194, 8.177], [2.136, 6.999, 3.164], [0.415, 4.616, 5.091], [7.228, 0.552, 2.415], [1.351, 1.577, 1.335], [9.718, 7.152, 3.869], [7.731, 8.331, 1.024], [6.141, 2.722, 0.215], [2.926, 3.672, 10.649], [5.084, 10.348, 5.3], [8.596, 2.116, 5.457], [3.939, 0.088, 10.101], [7.492, 5.447, 1.92], [2.911, 3.715, 3.302], [10.334, 9.811, 6.021]]}}, "structure_relaxed_by_dft": {"cubic_cell_side_angstrom": 10.751, "positions_angstrom": {"Al": [[0.014, 10.07, 0.185], [10.501, 10.75, 3.305]], "Ge": [[0.049, 2.737, 9.83], [2.155, 3.415, 7.455], [9.017, 2.716, 2.341], [1.547, 9.246, 8.775], [6.672, 7.431, 5.877], [9.662, 5.969, 10.276], [2.671, 8.22, 6.105], [5.273, 8.036, 3.027], [2.098, 1.4, 5.175], [5.307, 5.34, 4.434], [3.446, 6.026, 8.231], [8.547, 3.53, 8.288], [5.763, 8.095, 8.894]], "O": [[4.253, 9.412, 3.294], [8.493, 7.507, 2.598], [0.825, 0.285, 4.77], [9.194, 0.439, 5.876], [0.948, 4.519, 6.889], [8.197, 6.379, 0.367], [9.697, 7.108, 8.914], [8.789, 10.667, 2.927], [2.798, 1.759, 0.159], [6.724, 9.773, 1.506], [10.536, 1.91, 2.75], [4.641, 3.483, 10.236], [6.656, 8.343, 7.363], [6.428, 4.226, 1.124], [8.974, 4.382, 1.892], [4.317, 6.646, 3.69], [5.066, 6.513, 8.771], [8.634, 5.082, 7.469], [2.152, 8.262, 4.473], [3.646, 4.309, 7.639], [7.598, 2.573, 6.965], [2.723, 1.796, 2.739], [9.333, 8.696, 7.119], [2.409, 7.637, 8.863], [1.303, 8.861, 10.595], [2.273, 1.76, 6.884], [9.883, 2.347, 8.349], [9.22, 9.201, 0.208], [10.13, 9.083, 4.424], [2.752, 5.506, 9.856], [4.429, 3.858, 4.297], [4.115, 9.17, 6.322], [2.546, 10.664, 8.972], [7.246, 2.839, 9.334], [7.931, 2.328, 3.725], [2.892, 7.255, 1.5], [5.952, 0.417, 3.781], [8.324, 7.025, 5.502], [9.954, 3.168, 5.447], [9.912, 5.342, 4.018], [0.411, 6.199, 0.347], [10.588, 9.895, 8.971], [9.576, 4.248, 9.818], [3.001, 6.586, 6.585], [6.209, 8.535, 4.571], [3.151, 4.271, 1.639], [3.656, 0.698, 4.738], [0.438, 7.311, 2.789], [7.244, 8.294, 9.841], [1.35, 9.163, 6.926], [0.072, 6.576, 5.894], [7.901, 10.683, 8.629], [3.684, 10.381, 1.109], [5.905, 0.483, 6.661], [0.821, 3.28, 0.687], [7.979, 1.866, 1.145], [5.45, 1.123, 9.545], [5.449, 1.551, 1.583], [1.891, 5.26, 3.864], [1.644, 3.177, 9.129], [6.834, 5.344, 3.63], [4.707, 9.275, 9.536], [0.057, 1.11, 10.639], [0.702, 10.505, 1.825], [5.704, 5.974, 6.023], [6.122, 7.274, 1.698], [1.68, 3.038, 4.652]], "Ti": [[8.829, 9.139, 8.929], [4.235, 0.502, 2.59], [1.953, 7.066, 10.738], [9.464, 6.668, 6.996], [6.698, 1.188, 8.176], [2.139, 7.003, 3.17], [0.418, 4.608, 5.105], [7.23, 0.551, 2.415], [1.335, 1.591, 1.353], [9.723, 7.156, 3.872], [7.736, 8.347, 1.04], [6.132, 2.695, 0.191], [2.939, 3.676, 10.654], [5.098, 10.355, 5.302], [8.6, 2.109, 5.455], [3.939, 0.107, 10.12], [7.456, 5.434, 1.899], [2.907, 3.722, 3.308], [10.347, 9.81, 6.014]]}}, "run_times": ["melt and quench on the learned potential PET-MAD-S 1.6 (with VASP's single points, to correct its pressure), 6 runs (100 to 101 atoms): 8,178 to 10,283 s each on 4 vCPUs (AMD EPYC).", "r²SCAN+rVV10 relaxation in VASP, 6 runs (100 to 101 atoms): 961 to 3,777 s each on 16 vCPUs (AMD EPYC, Intel Xeon).", "r²SCAN response to a field in VASP, 4 runs (100 to 101 atoms): 1,094 to 3,863 s each on 16 vCPUs (AMD EPYC, Intel Xeon).", "r²SCAN+rVV10 force constants in VASP, 4 runs (100 to 101 atoms): 1,515 to 3,940 s each on 16 vCPUs (AMD EPYC).", "r²SCAN+rVV10 elastic constants in VASP, 6 runs (100 to 101 atoms): 1,860 to 4,907 s each on 16 vCPUs (AMD EPYC, Intel Xeon).", "HSE06 levels in VASP, 4 runs (100 to 101 atoms): 213 to 488 s each on 16 vCPUs (AMD EPYC, Intel Xeon).", "r²SCAN optical spectrum in VASP, 4 runs (100 to 101 atoms): 950 to 1,436 s each on 16 vCPUs (AMD EPYC)."]}